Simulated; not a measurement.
{"formula": "Sr2YTaO6", "space_group": "C2/m", "property": "orbital make-up of the electronic states", "method": {"name": "r²SCAN, with Löwdin's projections of the states", "program": "our DFT code", "known_error": "In our tests on 61 crystals, our DFT code and VASP agreed within 0.05 eV on a centre and 1 point on a share nine times in ten, but another choice of orbitals often changes a share by 10 to 60% of itself, and typically moves a centre by 0.1 eV, or by 0.3 for an early metal's d and 0.7 for a metal's p."}, "notes": ["Our DFT code projects the states on free atoms' orbitals, made orthogonal by Löwdin's method, and our own script averages over energy, so counts and shares are approximate.", "A shell's centre is the mean energy of the middle 80% of its filled states, over all its element's atoms, and its marks are the means around their 10% and 90% points. Its count includes its share of the bonds, so a formally empty shell has one too.", "What a shell has below the lowest energy that is counted, as in the 2s bands of N, O and F, is left out, so its count can be short.", "Energies are from the valence-band top, and states are counted down to −12 eV. A shell may have gaps between its marks, so its centre is a mean and needn't be a level. Weight in a distant band can pull a mark far out, and the centre too.", "The shares of the highest filled and the lowest empty state are means over any states that are degenerate with them. Those within 0.3 eV can differ, since a flatter band nearby can outweigh that state.", "The rest of the states lies in shells that aren't named, such as most elements' outer s, or in no orbital, as between the atoms. Most metals' empty p shells aren't projected on, so their neighbours' counts and shares take in part of that weight.", "The empty d shell of Sr is projected on for the shares, and not for the counts.", "The d shells of Sr and Y are wide enough to take in part of the neighbours' states, so their weight in the filled states can be too high.", "These states are calculated without spin–orbit coupling, which would split Ta 5d.", "The remaining notes are on the crystal's structure and ground state.", "In a wide-gap oxide of Ti, V, Nb, Ta, Mo or W, the gap in r²SCAN is typically 0 to 15% below the measured edge of absorption, by our tests."], "values": {"filled_shells": {"Y 4d": {"electrons_per_atom": 1.3, "centre_eV": -2.22, "lower_mark_eV": -3.6, "upper_mark_eV": -0.7}, "Ta 5d": {"electrons_per_atom": 2.3, "centre_eV": -3.14, "lower_mark_eV": -3.7, "upper_mark_eV": -2.4}, "O 2p": {"electrons_per_atom": 5.1, "centre_eV": -1.59, "lower_mark_eV": -3.4, "upper_mark_eV": -0.3}}, "shares_within_0.3_eV_of_the_valence_band_top_percent": {"O 2p": 95, "Sr 4d": 2, "Y 4d": 1, "the rest": 2}, "shares_within_0.3_eV_of_the_conduction_band_bottom_percent": {"Ta 5d": 56, "Y 4d": 27, "Sr 4d": 8, "O 2p": 7, "the rest": 3}, "shares_of_the_highest_filled_state_percent": {"O 2p": 96, "Sr 4d": 3, "the rest": 1}, "shares_of_the_lowest_empty_state_percent": {"Ta 5d": 50, "Y 4d": 30, "Sr 4d": 10, "O 2p": 6, "the rest": 3}}, "structure": {"cell": {"a": 10.05, "b": 5.848, "c": 5.878, "beta": 125.07}, "sites": [["Sr", "4i", 0.2481, 0, 0.7352], ["Y", "2a", 0, 0, 0], ["Ta", "2d", 0, 0.5, 0.5], ["O", "4i", 0.2665, 0, 0.1781], ["O", "8j", 0.0493, 0.2617, 0.316]], "relaxed_in": "r²SCAN", "starting_structure": "a calculated one from the Alexandria database"}, "ground_state": {"method": "r²SCAN", "program": "our DFT code", "energy_above_hull_meV_per_atom": 7, "magnetic_order": "none"}, "notes_on_the_results": {"notes": ["The remaining notes are on the crystal's structure and ground state.", "The crystal lies 7 meV per atom above another structure of this formula, a measured one (COD 2100266) in space group P2_1/c."]}, "run_times": {"this_property": ["Our DFT code, r²SCAN single point with density of states, 2 runs (10 atoms, 6×6×6 k-mesh, 14×14×14 k-mesh for the density of states): 27 s each on 16 vCPUs (AMD EPYC).", "Of these, the runs added for the analysis of the shells (methods run: r²SCAN) used 7.2 vCPU-minutes.", "Of these, the runs added for the analysis of the band edges (methods run: r²SCAN) used 7.2 vCPU-minutes.", "A calculation may also rest on runs that weren't added for it."]}}